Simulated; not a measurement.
{"material": "amorphous Al₇₉Si₁₆Ti₅ oxide", "family": "silicate glasses and oxynitrides", "design": {"base": "Al", "second": "Si", "second_percent": 16, "third": "Ti", "third_percent": 5, "fourth": null, "fourth_percent": 0, "nitrogen": 0}, "nominal_atomic_percent": {"Al": 30.33, "O": 61.61, "Si": 6.14, "Ti": 1.92}, "method": "One cell of this glass, which learned potentials quenched from the melt and DFT then relaxed. One cell's values scatter about the glass's. Springs kept the hot anions from pairing. So fast a quench leaves more disorder than a real glass has, and the composition may really crystallise or unmix. VASP then calculated the cells in r²SCAN+rVV10 at one k-point, without spin. A cell counts as relaxed if no force is over 0.15 eV/Å. A learned potential proposes how the ions follow a strain or a field, and directions in which it slides are pinned. That can leave one cell's modulus a fifth too high. The moduli are Voigt's averages, an upper bound. Neighbours are counted within 1.32 times the cation's usual distance to its three nearest anions, and their means are over the cations. The mean bond length averages each kind of bond's median. The formation energy is from the elements' crystals and molecules, whose runs had their own cutoff and k-meshes, with no correction. The electrons' responses are plain r²SCAN's. The spectrum is of independent electrons on a finer mesh, with the empty bands raised by HSE06's shift. Tauc's line is fitted where α is 30,000 to 200,000 per cm, and no gap is given where it ends well below the cells' lowest transitions. The index is at 633 nm, from ε∞ in a finite field, with that spectrum's dispersion.", "check_against_measurements": {"summary": "Against measurements on dense films and bulk glasses of oxides and oxynitrides, this method's mean error, and its root-mean-square error in a change, were: density 1% low and 5% (45 cases); Young's modulus 18% low and 21% (29 cases); index 1% high and 3% (34 cases); dielectric constant κ 3% low and 37% (76 cases); Tauc gap 13% low and 23% (31 cases, and 1 with no value). Over amorphous materials of all sorts, they were 1% high and 2% for 50 bond lengths, and 1% high and 13% for 53 coordination numbers. No formation energy or thermal conductivity was compared.", "properties": {"density": {"bar": "met", "least_change_taken_as_resolved": "12%"}, "Young's modulus": {"bar": "missed, with an error in a change of 21% (23% among films), against a bar of 11% and 64% for predicting no change", "least_change_taken_as_resolved": "26%"}, "refractive index": {"bar": "missed, with an error in a change of 4.1% among films, against a bar of 3.5% and 19% for predicting no change", "least_change_taken_as_resolved": "7%"}, "dielectric constant κ": {"bar": "missed, with an error in a change of 37% (45% among films), against a bar of 15% and 90% for predicting no change", "least_change_taken_as_resolved": "45%"}, "Tauc gap": {"bar": "missed, with an error in a change of 23%, against a bar of 9% and 39% for predicting no change", "least_change_taken_as_resolved": "26%"}, "mean bond length": {"bar": "missed, with an error in a change of 2.7% among films, against a bar of 2% and 22% for predicting no change", "least_change_taken_as_resolved": "4%"}, "mean coordination number": {"bar": "missed, with an error in a change of 13% (15% among films), against a bar of 10% and 69% for predicting no change", "least_change_taken_as_resolved": "17%"}}}, "atoms_in_the_cell": {"Al": 30, "O": 61, "Si": 6, "Ti": 2}, "density_g_per_cm3": 3.115, "youngs_modulus_gpa": 132.873, "mean_coordination": 4.421, "mean_bond_length_angstrom": 1.781, "formation_energy_ev_per_atom": -3.185, "static_dielectric_constant": 8.773, "refractive_index": 1.691, "bulk_modulus_gpa": 99.413, "shear_modulus_gpa": 52.016, "electronic_dielectric_constant": 2.811, "hse06_gap_between_levels_at_gamma_ev": 4.954, "failures": [], "structure_from_the_learned_potential": {"cubic_cell_side_angstrom": 10.309, "positions_angstrom": {"Al": [[10.173, 6.105, 2.003], [3.377, 6.949, 1.736], [1.273, 2.165, 0.769], [10.274, 0.983, 3.153], [4.145, 0.379, 5.129], [2.449, 9.787, 8.397], [4.568, 2.73, 3.354], [4.092, 5.198, 4.644], [8.27, 5.53, 9.745], [5.297, 4.878, 8.766], [2.459, 4.685, 9.646], [6.147, 0.014, 0.448], [3.23, 0.259, 2.087], [4.187, 1.836, 10.173], [2.807, 7.86, 4.221], [7.905, 9.991, 2.633], [4.37, 7.975, 6.382], [10.261, 3.273, 8.547], [1.347, 7.4, 10.02], [10.096, 7.17, 4.921], [8.234, 1.808, 6.465], [9.704, 9.392, 7.351], [7.778, 5.759, 3.624], [9.185, 0.598, 10.06], [7.196, 2.715, 9.256], [9.692, 6.47, 7.567], [7.584, 8.272, 9.2], [0.908, 8.89, 2.503], [4.475, 8.127, 9.311], [5.952, 3.179, 6.274]], "O": [[3.137, 3.739, 3.165], [5.136, 3.749, 4.727], [9.759, 2.417, 6.985], [2.15, 5.603, 8.181], [2.645, 8.589, 9.747], [9.344, 5.342, 0.747], [0.575, 7.619, 1.304], [7.335, 9.479, 4.231], [9.437, 4.863, 8.396], [0.647, 2.605, 2.384], [9.62, 9.65, 2.608], [9.445, 7.967, 6.359], [6.137, 2.467, 2.645], [7.857, 0.338, 0.852], [4.428, 0.125, 0.784], [1.065, 8.055, 4.103], [6.498, 9.015, 1.861], [6.835, 4.428, 9.65], [2.899, 1.221, 6.102], [3.947, 8.992, 4.94], [9.239, 6.719, 3.42], [2.444, 6.091, 0.447], [4.973, 6.612, 8.477], [7.381, 2.593, 5.126], [0.231, 7.48, 8.716], [7.919, 6.816, 8.19], [8.816, 9.531, 8.932], [8.151, 4.146, 3.187], [5.946, 1.716, 9.978], [8.497, 1.472, 3.084], [2.667, 7.266, 6.072], [1.709, 2.869, 7.591], [0.532, 0.734, 0.157], [0.453, 5.923, 6.143], [5.722, 0.578, 5.827], [1.139, 3.53, 9.954], [7.466, 7.141, 0.289], [1.56, 0.243, 2.678], [4.021, 1.052, 3.528], [1.082, 3.157, 4.765], [1.017, 5.18, 2.916], [2.852, 4.751, 5.755], [4.845, 7.295, 0.792], [4.506, 2.907, 7.267], [7.035, 2.413, 7.547], [2.882, 8.571, 2.38], [6.481, 6.425, 2.689], [6.147, 4.75, 7.166], [6.047, 9.085, 9.439], [7.806, 5.958, 5.386], [0.965, 10.152, 7.517], [3.91, 8.995, 7.741], [4.046, 3.878, 9.649], [6.287, 8.419, 6.525], [2.972, 1.965, 1.136], [8.224, 0.04, 6.544], [5.059, 6.48, 5.557], [3.545, 6.404, 3.419], [0.058, 0.727, 4.918], [8.912, 2.286, 9.466], [3.245, 1.129, 8.758]], "Si": [[3.151, 2.159, 7.455], [7.52, 2.72, 3.455], [1.499, 3.722, 3.302], [6.886, 9.732, 5.721], [6.355, 7.445, 1.477], [2.058, 5.828, 6.589]], "Ti": [[0.935, 1.834, 5.952], [6.633, 6.418, 6.588]]}}, "structure_relaxed_by_dft": {"cubic_cell_side_angstrom": 10.3, "positions_angstrom": {"Al": [[10.164, 6.1, 2.003], [3.373, 6.949, 1.734], [1.274, 2.16, 0.775], [10.266, 0.979, 3.151], [4.14, 0.378, 5.132], [2.444, 9.786, 8.397], [4.561, 2.726, 3.342], [4.094, 5.194, 4.632], [8.266, 5.526, 9.732], [5.295, 4.883, 8.765], [2.456, 4.676, 9.64], [6.141, 0.019, 0.443], [3.231, 0.258, 2.092], [4.185, 1.834, 10.169], [2.809, 7.856, 4.219], [7.901, 9.985, 2.628], [4.366, 7.97, 6.387], [10.26, 3.27, 8.535], [1.345, 7.391, 10.008], [10.082, 7.172, 4.912], [8.223, 1.806, 6.457], [9.698, 9.383, 7.345], [7.769, 5.754, 3.622], [9.178, 0.597, 10.049], [7.193, 2.711, 9.253], [9.685, 6.463, 7.558], [7.573, 8.265, 9.186], [0.91, 8.886, 2.501], [4.47, 8.13, 9.305], [5.951, 3.183, 6.267]], "O": [[3.131, 3.74, 3.171], [5.144, 3.751, 4.712], [9.749, 2.403, 6.98], [2.141, 5.585, 8.173], [2.643, 8.579, 9.739], [9.345, 5.346, 0.739], [0.585, 7.609, 1.306], [7.331, 9.47, 4.226], [9.432, 4.857, 8.382], [0.645, 2.604, 2.387], [9.612, 9.634, 2.602], [9.431, 7.962, 6.352], [6.129, 2.45, 2.637], [7.849, 0.343, 0.849], [4.423, 0.123, 0.785], [1.067, 8.048, 4.101], [6.492, 9.012, 1.862], [6.831, 4.425, 9.641], [2.889, 1.204, 6.104], [3.952, 8.981, 4.938], [9.225, 6.72, 3.413], [2.445, 6.083, 0.447], [4.966, 6.615, 8.468], [7.378, 2.594, 5.117], [0.231, 7.48, 8.704], [7.914, 6.806, 8.186], [8.804, 9.524, 8.92], [8.141, 4.145, 3.173], [5.939, 1.713, 9.964], [8.497, 1.469, 3.081], [2.666, 7.262, 6.071], [1.702, 2.867, 7.586], [0.537, 0.728, 0.155], [0.449, 5.922, 6.128], [5.718, 0.58, 5.825], [1.141, 3.52, 9.949], [7.453, 7.133, 0.284], [1.558, 0.249, 2.668], [4.012, 1.053, 3.534], [1.08, 3.144, 4.776], [1.007, 5.18, 2.93], [2.852, 4.746, 5.741], [4.836, 7.297, 0.787], [4.499, 2.903, 7.238], [7.033, 2.42, 7.542], [2.884, 8.571, 2.385], [6.468, 6.421, 2.693], [6.138, 4.749, 7.163], [6.042, 9.079, 9.428], [7.801, 5.931, 5.383], [0.962, 10.155, 7.509], [3.905, 9.0, 7.736], [4.044, 3.869, 9.634], [6.282, 8.408, 6.522], [2.973, 1.972, 1.143], [8.218, 0.039, 6.538], [5.054, 6.473, 5.56], [3.544, 6.401, 3.414], [0.056, 0.708, 4.915], [8.909, 2.284, 9.456], [3.237, 1.132, 8.757]], "Si": [[3.146, 2.157, 7.449], [7.514, 2.715, 3.444], [1.492, 3.719, 3.314], [6.881, 9.724, 5.718], [6.346, 7.442, 1.477], [2.053, 5.819, 6.58]], "Ti": [[0.925, 1.811, 5.955], [6.627, 6.411, 6.583]]}}, "run_times": ["melt and quench on the learned potential PET-MAD-S 1.6 (with VASP's single points, to correct its pressure), 6 runs (99 atoms): 2,745 to 4,813 s each on 4 vCPUs (Intel Xeon).", "r²SCAN+rVV10 relaxation in VASP, 6 runs (99 atoms): 193 to 397 s each on 16 vCPUs (AMD EPYC, Intel Xeon).", "r²SCAN response to a field in VASP, 4 runs (99 atoms): 474 to 1,323 s each on 16 vCPUs (AMD EPYC, Intel Xeon).", "r²SCAN+rVV10 force constants in VASP, 4 runs (99 atoms): 587 to 740 s each on 16 vCPUs (AMD EPYC, Intel Xeon).", "r²SCAN+rVV10 elastic constants in VASP, 6 runs (99 atoms): 577 to 1,701 s each on 16 vCPUs (AMD EPYC, Intel Xeon).", "HSE06 levels in VASP, 4 runs (99 atoms): 93 to 198 s each on 16 vCPUs (AMD EPYC, Intel Xeon).", "r²SCAN optical spectrum in VASP, 4 runs (99 atoms): 260 to 344 s each on 16 vCPUs (Intel Xeon)."]}